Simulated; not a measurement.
{"formula": "LuHPo", "space_group": "P-6m2", "property": "Bader charges", "method": {"name": "r²SCAN, with Bader's analysis of the density", "program": "our DFT code", "known_error": "In our tests on over 100 crystals, our DFT code's and VASP's mean charges of an element differed by 0.01 e in the median, and by about 0.3 e at most, in perchlorates, where our DFT code's match a calculation with all the electrons."}, "notes": ["A Bader charge is not an oxidation state: in a salt it's usually smaller, and in an alloy it also counts how the atoms share the space.", "Our own script averages the atoms' charges, and gives any maximum of the density on a bond between two like atoms of a non-metal or metalloid to those atoms.", "The values leave out spin–orbit coupling.", "The remaining notes are on the crystal's structure and ground state.", "Nearly all the compounds of Po from which the hull is built are copies of like elements' compounds, so a missing competing phase is likelier than usual.", "Without spin–orbit coupling, the gap in r²SCAN of a compound of Pb, Bi or Po can be far wider than the real one, as it is in PbTe and Bi₂Te₃.", "With spin–orbit coupling a gap in r²SCAN is usually too narrow, so it needn't be nearer the real one than the gap without."], "values": {"mean_charges_e": {"Lu": 1.77, "H": -0.67, "Po": -1.09}, "mean_basin_volumes_Å3": {"Lu": 14.9, "H": 8.5, "Po": 35.5}}, "structure": {"cell": {"a": 3.985, "c": 4.285}, "sites": [["Lu", "1a", 0, 0, 0], ["H", "1c", "1/3", "2/3", 0], ["Po", "1f", "2/3", "1/3", 0.5]], "relaxed_in": "r²SCAN", "starting_structure": "a guess, made by putting other elements into another crystal's structure, with its cell estimated from like compounds, by learned potentials and a fit to DFT's volumes"}, "ground_state": {"method": "r²SCAN", "program": "our DFT code", "energy_above_hull_meV_per_atom": 39, "magnetic_order": "none"}, "run_times": {"this_property": ["Our DFT code, r²SCAN single point with Bader charges (3 atoms, 900 k-points): 15 s on 4 vCPUs (Intel Xeon)."]}}